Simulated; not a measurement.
{"film": "amorphous In–Zn oxide (In:Zn = 1:3)", "defect": "a doubly ionised oxygen vacancy", "series": "Oxygen vacancies in whole cells of amorphous In–Ga–Zn oxides, from film to film", "method": "Plane-wave PAW DFT in our DFT code, at the one k-point (¼, ¼, ¼) and at the film's own fixed lattice. r²SCAN found the structures, with the middle of a smooth cutoff at 330 eV in the searches and then at 540 eV. HSE06, DD-PBE0 and HISS are single points at those structures, at 510 eV. DD-PBE0 has 1/ε∞ = 0.252 of exact exchange, by the film's calculated ε∞, and HISS is a double range-separated hybrid. An even number of electrons was relaxed without spin, and then tested for a lower magnetic state in r²SCAN, but not in the hybrids. \"HSE06, relaxed\" has each structure converged again in HSE06. The search alone was at the k-point (½, ½, ½). A site is named by the metals about its O in the perfect film. A vacancy's site is the O's place that is left over when all O are matched to those by the least movement. The vacancy was relaxed at every O, and again with each near O halfway into it. Further starts came from a learned potential, which relaxed nine hard shakes at every O, and annealed the 16 lowest sites for 16 ps at up to 900 K. The neutral vacancy was relaxed at every O and about the lowest ionised forms, with metals drawn together, but had no anneal of its own, which may raise the level. A neutral form counts only if it keeps its electrons, though one that gives them to the conduction band may lie lower. A minimum or a hop wasn't kept if its atoms that move over 0.5 Å (16 or more, for a neutral form) form a chain across the cell, and so join their own images. A glass can relax for good when it's disturbed. So at low or limiting minima the defect was undone and the film relaxed, and any gain of over 0.05 eV was added back there, and at each minimum that is nearer to that film than to the first. That test can miss a gain, so a low site may still owe some of its depth to one. It can also find a gain that a form hadn't taken, which puts that form too high. A vacancy's O was put back in its own place and in other holes, 24 of them for the lowest sites. A minimum's chain across the cell was counted from the first film. But once the search had ended, up to two refused minima of charge +2 were tested further, if they lay over 0.05 eV under the lowest and had no chain as counted from a film that had relaxed for good. Each was kept if it stayed that low after more tests for a gain, and also after allowing for its change against plain vacancies in a cell four times as large. A gain that those tests found was also added back at any kept minimum that is nearer to its film than to every earlier one. The table's energies are r²SCAN single points at 540 eV on the search's structures. An O's lowest minimum may also be one that the search for hops came upon, and the low sites were searched hardest. The cell's lowest were relaxed again at 540 eV. A linear fit of ours, of the hybrids' energies to interatomic distances, then picked any further minima of charge +2 that a hybrid might put under the lowest, and up to three of those were converged too. One was passed over if it lay in another relaxed film, or if its own or a neighbour's undoing showed a gain in r²SCAN, or by that fit one of over half its depth in a hybrid. No value is the fit's. A formation energy has the Fermi level at the same method's conduction edge, with the atoms at rest, counts O from ½O₂ and H from ½H₂, and has Kumagai and Oba's correction for a charge's images, as the mean over the cell's converged structures at that charge. The level is the Fermi level at which the lowest forms that were found at the two charges tie, wherever they lie in the cell. It's counted from that edge, so one in the gap is negative. Lengths, charges and harmonic wavenumbers are r²SCAN's. In, Ga and Zn count as bonded to O within 2.65, 2.35 and 2.5 Å, and to H within 2.45, 2.2 and 2.25. A bond to O is broken or made if it passes that by 0.15 Å on both sides.", "film's_making": "The film is modelled by 7 cubic, periodic and stoichiometric cells of 153 atoms, with no surface and no hydrogen of their own. A learned potential cooled each from a melt, at 30 K/ps from 1,900 to 700 K, at no pressure. Most compositions were cooled more slowly, but those like this one then tend to crystallise. 3 more of this film's cells were dropped for beginning to crystallise. r²SCAN relaxed the cells to zero pressure, though a cube keeps a shear stress of about 1 GPa, and aged them: it put a vacancy (neutral, and +2) or a proton at each O, or a hydride beside each metal atom, relaxed, undid that and relaxed again, and kept any form that was over 0.04 eV lower with no O–O or metal–metal bond. A wider search can still find lower ones. A sputtered or ALD film isn't made so, and its structure may differ.", "known_errors": "In six cells of different compositions, r²SCAN's search for the ionised vacancy went on with more starts at every O, about 65% more hops and a longer anneal at 1,000 K, which lowered the lowest site in two, by 0.05 and 0.15 eV (2 and 10% of the long-range barrier). None of those cells was of lowered density. A minimum that is nearer to several relaxed films than to the first takes the greatest of their gains, which may be too much. At the search's own sites every method takes r²SCAN's gain, which the lowest has in about a third of the cells. Some of a site's depth in a hybrid may be a gain of the film's that r²SCAN lacks. The remaining tests were of defects at single sites in such films. Forms in five compositions were relaxed again in cells eight times as large, in r²SCAN at the lower cutoff and with no new search. Some bare vacancies then gave their electrons to the band, and fell by 0.4 to 1.5 eV (30% of r²SCAN's gap or more), so the small cell can hold forms that a film wouldn't. They were all three neutral ones whose filled level lay within 0.3 eV of the conduction edge, three of 13 from there to 0.7, and seven of nine at +1 within 0.6, but none of 13 deeper forms. With electrons kept at the defect, 39 levels moved by 0.05 eV (root mean square; 4% of that gap), and 81 formation energies by 0.06, but 20 others, in which more than five atoms move over 0.5 Å, by 0.18 (15%). At the same structures, 16 r²SCAN levels differed in VASP by 0.04 eV, and 40 formation energies by 0.07 (root mean squares; 3 and 5% of the gap). From each method's conduction edge, 29 levels lay on average 0.57 eV higher in r²SCAN than in the RPA with G₀W₀'s edge, and 0.40 higher in HSE06 (19 and 14% of G₀W₀'s gap). DD-PBE0's and HISS's differed from the RPA's by 2 and 5% of it (root mean squares), though their gaps are 17% wider.", "lab_check": "We found no measured thermodynamic level or formation energy of this defect in an amorphous film, so those and their trends with composition are unchecked. In crystalline ZnO, each method makes the vacancy deep, with no stable +1 charge, as is observed. Its filled level's depth there was 32% (1.0 eV) less than its absorption peak's energy in HSE06, which misses our bar of 0.8 eV, and 9 to 11% less in DD-PBE0 and HISS. With no bar set, 53 neutral vacancies' filled levels in amorphous InGaZnO₄ were compared with the mean optical depths of states in two sorts of transistor, which were put down to vacancies only by comparison with DFT. On average HSE06's were 17 and 31% too shallow, DD-PBE0's 36 and 13% too deep, and HISS's within 15%. HSE06's gap of amorphous InGaZnO₄ is 21% under measured ones, and DD-PBE0's and HISS's are 8 to 9% over.", "cell": {"name": "cell 3", "atoms": "In18 Zn54 O81", "side_Å": 12.39, "film's_density_g/cm³": 6.03, "defects_per_cm³": "5e+20"}, "table_in_r²SCAN": {"columns": "the O that was taken out and its metals; after a plain relaxation, the O whose place is vacant, the furthest move of an atom in Å and the energy; and the energy of the lowest minimum that was found with the first O's place vacant. Energies are in eV, over the table's lowest.", "rows": ["72 In2Zn2 72 1.4 2.07 2.07", "73 InZn3 73 0.5 1.88 1.88", "74 InZn3 129 2.4 0.00 0.43", "75 In4 75 0.9 1.68 1.68", "76 In2Zn2 76 0.8 2.88 2.88", "77 In2Zn2 77 0.8 1.53 1.19", "78 In2Zn2 82 1.7 1.77 1.23", "79 In2Zn2 79 0.7 1.07 1.05", "80 In2Zn2 80 0.7 1.53 0.94", "81 In2Zn2 81 0.5 2.31 2.31", "82 Zn4 82 1.4 1.40 1.15", "83 In2Zn2 83 0.9 1.82 1.81", "84 Zn4 129 1.6 0.29 0.92", "85 In2Zn 85 0.5 1.51 1.47", "86 In2Zn2 86 0.9 1.87 1.87", "87 In2Zn2 87 0.6 2.60 2.60", "88 InZn3 88 0.5 0.87 0.87", "89 InZn3 89 0.5 2.45 1.97", "90 In2Zn2 90 0.8 2.34 1.80", "91 Zn4 91 0.7 1.02 0.87", "92 InZn3 92 0.9 1.46 1.15", "93 Zn4 93 1.0 1.26 1.26", "94 InZn3 94 1.5 1.68 1.26", "95 InZn2 95 0.9 1.75 1.67", "96 InZn3 96 0.9 1.00 0.08", "97 Zn4 97 1.1 0.69 0.66", "98 Zn4 98 0.9 1.98 1.97", "99 InZn3 99 1.1 2.42 2.24", "100 InZn3 100 1.4 0.94 0.94", "101 In2Zn2 101 0.7 2.56 2.56", "102 In2Zn2 102 0.9 2.13 2.13", "103 In2Zn2 103 1.0 2.12 2.12", "104 Zn4 104 0.5 1.52 1.32", "105 In2Zn2 105 1.0 1.65 0.96", "106 In2Zn2 106 1.3 0.60 0.60", "107 InZn3 107 0.9 1.95 1.87", "108 InZn3 108 0.9 1.97 1.47", "109 InZn3 109 1.0 1.21 1.21", "110 InZn3 110 1.7 1.53 1.26", "111 In2Zn2 111 1.1 1.84 1.84", "112 InZn3 112 0.9 0.72 0.52", "113 In2Zn2 113 0.4 2.05 2.00", "114 Zn4 114 0.6 1.43 1.31", "115 Zn4 115 0.7 1.69 0.85", "116 InZn3 116 0.8 1.90 1.90", "117 In2Zn2 117 0.9 1.82 1.82", "118 InZn3 118 1.1 1.28 1.28", "119 InZn3 119 0.6 2.03 1.85", "120 In2Zn 120 0.4 2.03 2.03", "121 InZn3 121 1.2 1.11 1.02", "122 Zn4 122 0.5 0.73 0.50", "123 In2Zn2 123 1.3 1.53 1.35", "124 InZn3 124 1.2 2.93 2.90", "125 InZn3 125 0.8 1.63 1.63", "126 Zn3 126 0.8 1.63 1.60", "127 InZn3 127 1.0 2.05 1.43", "128 InZn3 128 1.2 2.55 2.51", "129 Zn4 129 0.6 0.18 0.00", "130 In4 130 1.4 1.90 1.90", "131 In2Zn2 131 0.7 1.12 1.12", "132 InZn3 106 2.8 0.60 none", "133 In2Zn2 133 0.8 1.36 1.36", "134 InZn3 134 0.8 1.79 1.08", "135 InZn3 135 0.5 1.88 1.66", "136 InZn3 136 0.7 2.24 2.23", "137 In2Zn2 137 1.5 1.76 1.63", "138 In3Zn 138 0.4 1.47 1.38", "139 In2Zn2 139 0.8 1.96 1.96", "140 Zn4 140 0.9 2.14 2.14", "141 In2Zn2 141 0.5 2.67 2.40", "142 InZn3 77 1.9 1.35 1.27", "143 InZn3 143 0.6 1.66 1.65", "144 InZn3 144 1.3 1.61 1.60", "145 Zn4 145 0.4 1.92 1.82", "146 Zn4 146 0.6 0.48 0.48", "147 Zn4 147 0.8 3.07 2.83", "148 Zn5 148 1.4 0.89 0.60", "149 InZn4 149 0.4 1.29 0.94", "150 Zn4 150 0.8 1.52 1.50", "151 InZn3 151 1.2 0.65 0.65", "152 InZn4 152 1.6 1.15 0.92"], "after_a_plain_relaxation": {"mean_eV": 1.62, "standard_deviation_eV": 0.63, "mean_by_metals_eV": {"Zn4": "1.33 at 16 sites", "InZn3": "1.58 at 30 sites", "In2Zn2": "1.88 at 25 sites"}}}, "cell's_gap_eV": {"r²SCAN": 0.96, "HSE06": 2.08, "DD-PBE0": 2.78, "HISS": 2.95, "HSE06, relaxed": 2.13}, "lowest_at_charge_+2": [{"site": "O 129 (Zn4)", "its_metals_in_the_perfect_film_(and_how_many_O_each_has)": "Zn at 1.97 Å (4 O), Zn at 1.99 Å (4 O), Zn at 2.01 Å (5 O), Zn at 2.02 Å (4 O)", "film's_change": {"furthest_move": "Zn by 1.47 Å", "move_over_0.5_Å": "5 Zn and 3 O", "bonds_broken": "7 Zn–O", "bonds_made": "6 Zn–O"}, "atoms_within_3.5_Å_xyz": "Zn 1.24 -1.88 -0.39; O 0.12 2.30 0.58; Zn -0.64 1.04 2.10; O 1.94 -0.54 -1.42; Zn -1.37 0.05 -2.12; O -2.43 -0.85 -0.89; O -0.57 -0.80 2.88; O -2.05 1.85 -1.55; O -0.16 -3.12 -0.63; O 2.01 -2.08 1.36; Zn -3.09 0.82 -0.10; O -2.62 0.73 1.77; Zn 1.65 2.75 -0.67", "formation_energy_eV": {"r²SCAN": 1.53, "HSE06": 1.64, "DD-PBE0": 2.27, "HISS": 2.45, "HSE06, relaxed": 1.68}}, {"site": "O 129 (Zn4)", "its_metals_in_the_perfect_film_(and_how_many_O_each_has)": "Zn at 1.97 Å (4 O), Zn at 1.99 Å (4 O), Zn at 2.01 Å (5 O), Zn at 2.02 Å (4 O)", "film's_change": {"furthest_move": "Zn by 1.39 Å", "move_over_0.5_Å": "2 Zn and 2 O", "bonds_broken": "2 Zn–O", "bonds_made": "2 Zn–O"}, "atoms_within_3.5_Å_xyz": "Zn 1.31 -1.92 -0.38; O 0.13 2.27 0.65; Zn -0.63 1.02 2.11; Zn -1.35 0.00 -2.09; O 2.00 -0.58 -1.42; O -2.37 -0.88 -0.81; O -0.53 -0.81 2.91; O -2.02 1.81 -1.54; Zn -3.09 0.79 -0.07; O -0.11 -3.15 -0.62; Zn 1.71 2.68 -0.46; O 2.02 -2.09 1.41; O -2.59 0.71 1.79", "formation_energy_eV": {"r²SCAN": 1.53, "HSE06": 1.65, "DD-PBE0": 2.28, "HISS": 2.5, "HSE06, relaxed": 1.7}}, {"site": "O 96 (InZn3)", "its_metals_in_the_perfect_film_(and_how_many_O_each_has)": "Zn at 1.97 Å (4 O), Zn at 1.98 Å (5 O), In at 2.05 Å (6 O), Zn at 2.16 Å (5 O)", "film's_change": {"furthest_move": "Zn by 1.61 Å", "move_over_0.5_Å": "8 Zn and 9 O", "bonds_broken": "1 In–O and 13 Zn–O", "bonds_made": "2 In–O and 9 Zn–O"}, "atoms_within_3.5_Å_xyz": "O 1.66 0.10 0.37; Zn 1.38 -0.84 -1.30; In 0.73 2.01 -0.01; O -0.47 -0.85 -1.95; Zn 0.75 -0.32 2.05; Zn -1.35 -1.75 -0.37; O -0.57 -1.62 1.56; O -1.64 2.21 -0.04; Zn -2.66 0.72 0.81; O 0.58 1.79 2.27; Zn -0.87 0.95 -2.72; O 0.48 2.25 -2.17; O -3.11 -0.97 -0.08; O 2.09 -2.56 -0.79", "formation_energy_eV": {"r²SCAN": 1.61, "HSE06": 1.62, "DD-PBE0": 2.25, "HISS": 2.36, "HSE06, relaxed": 1.67}}], "lowest_at_charge_0,_from_201_starts": [{"site": "O 74 (InZn3)", "trapped_electrons": {"in_a_bond_whose_level_is_mixed_with_r²SCAN's_highest_valence_state,_or_lies_under_it": "In with 3 O (and gains 0.72 e), Zn with 3 O (and gains 0.28 e)", "closest_of_those_metals": "In–Zn at 2.70 Å, against 3.32 in the perfect film"}, "film's_change": {"furthest_move": "Zn by 1.89 Å", "move_over_0.5_Å": "6 Zn, 4 O and 1 In", "bonds_broken": "2 In–O and 7 Zn–O", "bonds_made": "1 In–O and 6 Zn–O"}, "atoms_within_3.5_Å_xyz": "Zn 0.16 1.11 1.08; In -1.50 0.85 -1.02; Zn 1.18 0.62 -1.72; O 0.09 -0.42 2.22; Zn -0.83 -1.82 1.26; O -0.40 -2.43 -0.49; O -2.37 -0.73 -2.04; O -1.48 1.95 2.10; O 1.09 2.61 -1.84; O 3.08 1.33 0.43; O 1.23 2.68 1.71; Zn 3.22 -0.42 1.20; Zn 1.97 2.86 -0.12", "formation_energy_eV": {"r²SCAN": 2.95, "HSE06": 2.57, "DD-PBE0": 2.59, "HISS": 2.71, "HSE06, relaxed": 2.57}}, {"site": "O 74 (InZn3)", "trapped_electrons": {"of_the_highest_filled_level": "In with 3 O has 17% (and gains 0.73 e), Zn with 3 O has 14% (and gains 0.37 e)", "closest_of_those_metals": "In–Zn at 2.66 Å, against 3.32 in the perfect film"}, "film's_change": {"furthest_move": "O by 0.75 Å", "move_over_0.5_Å": "1 O and 1 Zn", "bonds_broken": "1 In–O"}, "atoms_within_3.5_Å_xyz": "Zn 0.16 1.01 1.19; In -1.40 0.88 -0.96; Zn 1.28 -1.18 -1.30; O -0.14 -2.16 -0.52; Zn -0.83 -1.77 1.32; O 0.27 -0.53 2.49; O -2.27 -0.69 -2.04; O -1.46 1.85 2.20; Zn 1.90 2.66 -0.21; O 1.25 2.60 1.70; O 3.16 1.30 0.47; O 2.89 -0.31 -1.87", "formation_energy_eV": {"r²SCAN": 3.05, "HSE06": 2.78, "DD-PBE0": 2.79, "HISS": 3.05, "HSE06, relaxed": 2.78}}], "level_(+2/0)_from_the_conduction_edge_eV": {"r²SCAN": 0.71, "HSE06": 0.48, "DD-PBE0": 0.17, "HISS": 0.17, "HSE06, relaxed": 0.45}, "methods_agree_on_its_sign": true, "notes": ["The defect was undone at 77 minima of charge +2, and the film gained under 0.05 eV at each."], "run_times": ["rough r²SCAN relaxations of a search, in our DFT code, 101 runs (152 atoms): 92 to 1,984 s each on 4 vCPUs (AMD EPYC, Intel Xeon).", "relaxations with a learned potential, and not DFT, 2 runs (152 atoms): 66 to 78 s each on one shared H100.", "anneals by molecular dynamics, and relaxations with a learned potential, and not DFT, 2 runs (152 atoms): 338 to 369 s each on one shared H100.", "r²SCAN single points at the search's sites, with the search for lower states, in our DFT code, 6 runs (152 atoms): 920 to 8,438 s each on 8 vCPUs (AMD EPYC, Intel Xeon).", "r²SCAN relaxation and single point, in our DFT code, 9 runs (152 atoms): 134 to 611 s each on 8 vCPUs (AMD EPYC, Intel Xeon).", "single points in HSE06, DD-PBE0, HISS, with the search for lower states, in our DFT code, 27 runs (152 atoms): 35 to 73 s each on one H100.", "HSE06 relaxation and single point, in our DFT code, 9 runs (152 atoms): 19 to 28 s each on one H100.", "r²SCAN relaxation and single point, in our DFT code (153 atoms): 11 s on one H200.", "single points in HSE06, DD-PBE0, HISS, with the search for lower states, in our DFT code (153 atoms): 33 s on one H200.", "HSE06 relaxation and single point, in our DFT code (153 atoms): 17 s on one H200.", "rough r²SCAN relaxations of a search, in our DFT code (153 atoms): 44 s on 8 vCPUs (AMD EPYC).", "single points in r²SCAN, HSE06, DD-PBE0, HISS, with the search for lower states, in our DFT code (153 atoms): 92 s on one H200.", "single points in HSE06, with the search for lower states, in our DFT code (153 atoms): 29 s on one H200.", "the whole cell's rough r²SCAN force constants, by finite differences, in our DFT code, 25 runs (152 atoms): 102 to 129 s each on one H100.", "r²SCAN saddle search and single point, in our DFT code, 18 runs (152 atoms): 123 to 673 s each on 8 vCPUs (AMD EPYC, Intel Xeon).", "HSE06 saddle search and single point, in our DFT code, 17 runs (152 atoms): 24 to 42 s each on one H100.", "the molecule O₂ in each method, in our DFT code (2 atoms): 72 s on one H200."]}